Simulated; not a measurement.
{"formula": "Tl2BiU3O12", "space_group": "R-3m", "property": "effective masses", "method": {"name": "r²SCAN without spin–orbit coupling or phonons, as the bare bands' conductivity masses, averaged over each edge's carriers at 300 K", "program": "The DFT code and BoltzTraP2 26.3.1"}, "notes": ["A carrier's mass is the harmonic mean over directions.", "The distance to the next band is the least at one k-point, among the states within 0.1 eV of the edge.", "A density-of-states mass is that of one band with both spins which would hold as many carriers.", "The moments are held in their order, which a real crystal may have lost at 300 K. Another order, even of nearly the same energy, can halve or double a heavy mass.", "In reality an actinide's 5f bands are much changed by spin–orbit coupling and by correlation, which are left out, so the figures for any edge that is made of them are only a rough guide.", "Coordinates of k are in the reciprocal axes of the conventional cell.", "The remaining notes are on the crystal's structure and ground state.", "r²SCAN can choose the wrong magnetic order, or give one to a crystal that really has none."], "caution": "Some of these results are doubtful; see the notes after them.", "values": {"electron_mass_mₑ": 5.4, "electron_masses_by_direction_mₑ": {"in the ab plane": 6.7, "along c": 3.9}, "electron_density_of_states_mass_mₑ": 2.9, "effective_density_of_conduction_states_at_300_K_per_cm3": 1.3e+20, "conduction_bottom_at": "zone-boundary point k = (0, 0, 1.5)", "distance_to_the_next_conduction_band_of_its_spin_eV": 0.98, "distance_to_the_conduction_bottom_of_the_other_spin_eV": 0.99, "hole_mass_mₑ": 13, "hole_masses_by_direction_mₑ": {"in the ab plane": 26, "along c": 6.4}, "hole_density_of_states_mass_mₑ": 9.2, "effective_density_of_valence_states_at_300_K_per_cm3": 7e+20, "valence_top_at": "near k = (0.14, 0.14, 0)", "distance_to_the_next_valence_band_of_its_spin_eV": 0.96, "distance_to_the_valence_top_of_the_other_spin_eV": 0.94}, "structure": {"cell": {"a": 8.037, "c": 19.278}, "sites": [["Tl", "6c", 0, 0, 0.3202], ["Bi", "3a", 0, 0, 0], ["U", "9d", 0.5, 0, 0.5], ["O", "18h", 0.1198, 0.8802, 0.1877], ["O", "18h", 0.1321, 0.8679, 0.9342]], "relaxed_in": "r²SCAN", "starting_structure": "a calculated one from the Alexandria database"}, "ground_state": {"method": "r²SCAN", "program": "dft", "energy_above_hull_meV_per_atom": 94, "magnetic_order": "ferromagnetic", "kind_of_order_is_decided_in_this_method": false}, "notes_on_the_results": {"notes": ["HSE06 puts the valence top at Γ, so the holes' masses may differ from these.", "The gap of these bands, 0.21 eV, is well under HSE06's, 0.73, so their edges may be other states than the real ones, or have other shapes.", "The remaining notes are on the crystal's structure and ground state.", "The magnetic order is undecided, since a rougher run with opposed spins, which are slight within the atomic spheres, ended near or below parallel spins and wasn't followed up.", "In r²SCAN, a gap as narrow as this crystal's is often half the real one, or less."], "on_the_method": {"known_error": "We have no test on magnets or on bands as narrow as its electrons' and holes', whose masses depend strongly on the functional, and whose real carriers often hop as small polarons."}}, "run_times": {"this_property": ["r²SCAN single point with band energies, 5 runs (18 atoms, 5×5×5 k-mesh, spin-polarised): from 13 s (bands at 1 k-point) to 81 s (bands at 320 k-points) on 16 vCPUs (Intel Xeon), summing to 4.0 min.", "BoltzTraP2, band interpolation and Boltzmann transport (18 atoms, 2 bands, 81 irreducible k-points): 3 s on 4 vCPUs (Intel Xeon).", "Together these used 64 vCPU-minutes."]}}